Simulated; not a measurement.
{"formula": "MgCoCr4O8", "space_group": "F-43m", "property": "magnetic ground state among collinear orders", "method": {"name": "r²SCAN+U (U = 2.3 eV on Co and 1 eV on Cr)", "program": "dft", "known_error": "On oxides and halides with a U in our tests, it told rightly whether a magnet has a net moment or is an antiferromagnet in 158 of 184, missed measured ordered moments by 0.3 μB on average, and gave an order to 10 of 11 that really have none. Its competing phases and elements may have used any of our builds. Put on one zero, their energies agreed within 0.13 meV per atom in nine of ten, but about one magnetic run in fifty ended in another state."}, "notes": ["The moments are spins alone, and a site's is that within a sphere whose radius is about 0.4 of its atom's shortest bond.", "A label such as O1 counts that element's sites, in the structure's order.", "In our tests on oxides, the gap in r²SCAN with a U missed measured ones by 0.5 eV on average, and was about as often too wide as too narrow."], "caution": "Some of these results are doubtful; see the notes after them.", "values": {"magnetic_order": "antiferromagnetic", "kind_of_order_is_decided_in_this_method": true, "net_moment_μB_per_formula_unit": 0.0, "site_moments_μB": {"Co": [2.49, -2.49], "Cr": [2.44, -2.44], "O1": [0.04, -0.04]}, "list_of_orders": [{"order": "the ground state's order (spins opposed in 2/3 of the Cr–Cr pairs at 2.95 Å, half at 2.97 Å, 2/3 of the Co–Cr pairs at 3.47 Å and half of the Cr–Cr pairs at 5.12 Å)", "energy_meV_per_magnetic_atom": -34}, {"order": "spins opposed in half of the Cr–Cr pairs at 2.95 Å, half at 2.97 Å, 3/4 of the Co–Cr pairs at 3.47 Å and half of the Cr–Cr pairs at 5.12 Å", "energy_meV_per_magnetic_atom": -34}, {"order": "spins opposed in 2/3 of the Cr–Cr pairs at 2.95 Å, 2/3 at 2.97 Å, half of the Co–Cr pairs at 3.47 Å and 1/3 of the Cr–Cr pairs at 5.12 Å", "energy_meV_per_magnetic_atom": -31}, {"order": "Co opposed to Cr (spins opposed in none of the Cr–Cr pairs at 2.95 Å, none at 2.97 Å, all of the Co–Cr pairs at 3.47 Å and none of the Cr–Cr pairs at 5.12 Å)", "energy_meV_per_magnetic_atom": -30}, {"order": "parallel spins", "energy_meV_per_magnetic_atom": 0}]}, "structure": {"cell": {"a": 8.347}, "sites": [["Mg", "4a", 0, 0, 0], ["Co", "4c", 0.25, 0.25, 0.25], ["Cr", "16e", 0.6254, 0.6254, 0.6254], ["O", "16e", 0.3866, 0.3866, 0.3866], ["O", "16e", 0.864, 0.864, 0.864]], "relaxed_in": "r²SCAN+U (U = 2.3 eV on Co and 1 eV on Cr)", "starting_structure": "a calculated one, made by putting other elements into a structure from the Materials Project or the Crystallography Open Database and relaxing it with the learned potential PET-OMat"}, "ground_state": {"method": "r²SCAN+U", "program": "dft", "energy_above_hull_meV_per_atom": 1}, "notes_on_the_results": {"notes": ["By their coarse meshes of k-points, the list's energies can be several meV off.", "Spins are opposed in 2/3 of the Cr–Cr pairs at 2.94 Å and in half at 2.96 Å.", "This is the lowest state found from 13 collinear starts. The list's distances and energies, per Co or Cr atom, are from rougher runs with fewer k-points, on the structure relaxed from parallel spins. With the two compared states relaxed and with the full k-points, this state lies 37 meV per Co or Cr atom below parallel spins. In rougher runs, whose k-points may differ, another magnetic order lies only 0.5 meV per Co or Cr atom above the one that is given, and has a gap in r²SCAN+U that is about 0.3 eV narrower. The list leaves out further states, from −30 up.", "In its magnetic order, a distortion strains the crystal by up to 0.5% and shifts atoms by up to 0.02 Å, which is averaged out in the structure that is given.", "The electrons with a U may settle in several states, and this is the lowest that a search found in this cell."]}}